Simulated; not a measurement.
{"formula": "Ba3Sc2ZrO9", "space_group": "P-3m1", "property": "magnetic ordering temperature, exchange couplings and magnons", "method": {"name": "r²SCAN linear response, with a classical Monte Carlo", "program": "The DFT code and UppASD 6.0.2"}, "notes": ["These values belong to the calculated collinear order, which may well not be the real one, and another order would have others.", "The spins are turned slightly, with all the electrons free to relax, and the energy is mapped on E = −Σ J e·e over pairs of unit vectors, so a positive J favours parallel spins.", "The Curie–Weiss temperature is much rougher than an ordering temperature, and can have the wrong sign where couplings compete.", "A coupling's neighbours are the number of such pairs that an atom of its first site has, on average.", "An element's sites are numbered as they come in the structure.", "The remaining notes are on the crystal's structure and ground state.", "r²SCAN can give a metal moments that are too large, or that the real one lacks, and can choose the wrong order."], "caution": "Some of these results are doubtful; see the notes after them.", "structure": {"cell": {"a": 5.922, "c": 7.27}, "sites": [["Ba", "1a", 0, 0, 0], ["Ba", "2d", "1/3", "2/3", 0.33], ["Sc", "2d", "1/3", "2/3", 0.83], ["Zr", "1b", 0, 0, 0.5], ["O", "3e", 0.5, 0, 0], ["O", "6i", 0.1661, 0.8339, 0.6666]], "relaxed_in": "r²SCAN", "starting_structure": "a calculated one from the Alexandria database"}, "values": {"curie_temperature_K": 247, "mean_field_temperature_K": 364, "curie_weiss_temperature_K": 364, "model_keeps_the_order": true, "magnon_bandwidth_meV": 478, "spin_wave_stiffness_meV_Å2": 826, "exchange_stiffness_pJ_per_m": 3.0, "mean_spins_with_what_they_induce_μB": {"O1": 0.67}, "chief_couplings": [{"pair": "O1–O1", "distance_Å": 2.96, "neighbours": 4, "J_meV": 19.5}, {"pair": "O1–O1", "distance_Å": 5.13, "neighbours": 4, "J_meV": -3.4}, {"pair": "O1–O1", "distance_Å": 5.92, "neighbours": 4, "J_meV": 4.8}, {"pair": "O1–O1", "distance_Å": 5.92, "neighbours": 2, "J_meV": 2.0}, {"pair": "O1–O1", "distance_Å": 8.89, "neighbours": 4, "J_meV": 1.1}, {"pair": "O1–O1", "distance_Å": 8.89, "neighbours": 8, "J_meV": 0.2}]}, "ground_state": {"method": "r²SCAN", "program": "dft", "energy_above_hull_meV_per_atom": 67, "magnetic_order": "ferromagnetic"}, "notes_on_the_results": {"notes": ["No d or f shell in it has a moment of over 0.25 μB, so the model takes the atoms with the largest moments for its spins. Such moments needn't act as rigid spins, so its temperatures may be far off.", "An oxide or a halide without a gap is often a false metal, whose couplings can be far from the real crystal's.", "In this calculation it is a metal. The moment on O2 (0.17 μB) counts as induced, and not as a spin. Induced moments are by Hirshfeld's partitioning.", "All of one atom's couplings add up to: O1 +94.2 meV. The model fades them out between 12 and 24 Å, and each sum is of the faded ones, though the chief couplings are given whole.", "In the model this order is stable against every small turn, so no spiral, canting or other order lies lower.", "Moments this small change their size as they turn, which the model leaves out, so the temperatures may be wrong by a factor of two or more.", "The magnons are from linear spin-wave theory without anisotropy. The higher magnons would be broadened by the electrons' spin flips. The model holds these small moments at a fixed size, so its magnons may be far off.", "The response is on a k-mesh of 525 points, with a smearing of 0.1 eV.", "A metal's distant couplings converge slowly. In our test on 142 metals of up to 16 atoms, by the force theorem, a k-mesh 1.5 times as fine, with the couplings faded out by 36 Å, changed the mean-field temperature by a median 1%. It changed those stiffnesses and magnon speeds that we would give as values by a median 3%, and one in ten by over 14%, and it reversed the order's stability against small turns in 9 of the metals.", "The remaining notes are on the crystal's structure and ground state.", "The ground state's Fermi level lies about 0.4 eV below a gap of about 4.1 eV, with 2 holes between them for every 15 atoms. The crystal's carriers and moments are those of holes in its anions' p bands. A functional without exact exchange spreads such holes too far, and so can a hybrid on the same symmetric structure. A real crystal would probably trap them, on single anions or in bonds between two, and not be a magnetic metal."]}, "run_times": {"this_property": ["r²SCAN single point (15 atoms, 100 k-points, spin-polarised, light settings): 14 s on 4 vCPUs (AMD EPYC).", "r²SCAN single point with exchange couplings (15 atoms, 525 k-points, spin-polarised): 4.5 min on 8 vCPUs (Intel Xeon).", "UppASD, classical Heisenberg Monte Carlo temperature scan with the model's ground state and spin waves (3 spins and 1,167 couplings per cell, supercells of some thousands of spins): 5.2 min on 2 vCPUs (AMD EPYC).", "Together these used 47 vCPU-minutes."]}}